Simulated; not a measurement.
{"formula": "Sc4MgIr3", "space_group": "R-3m", "property": "Mössbauer parameters", "of": {"nucleus": "193Ir"}, "method": {"name": "r²SCAN", "program": "dft", "known_error": "These runs use's own PAW data, which differ from the ground state's."}, "notes": ["Spin–orbit coupling is left out, which can move the gradients at and beside Ir. In our tests it moved some heavy elements' by next to nothing, and Bi's in Bi₂Se₃ by over half."], "caution": "Some of these results are doubtful; see the notes after them.", "values": {"sites": {"Ir1": {"isomer_shift_mm_per_s": 1.37, "quadrupole_splitting_mm_per_s": 0.4, "Vzz_1e21_V_per_m2": 2.59, "asymmetry": 0, "Vzz_axis": "along c (towards a neighbouring Sc)"}, "Ir2": {"isomer_shift_mm_per_s": 1.58, "quadrupole_splitting_mm_per_s": -0.75, "Vzz_1e21_V_per_m2": -4.86, "asymmetry": 0, "Vzz_axis": "along c (towards a neighbouring Sc)"}}, "mean_isomer_shift_mm_per_s": 1.51}, "structure": {"cell": {"a": 4.605, "c": 22.812}, "sites": [["Sc", "6c", 0, 0, 0.129], ["Sc", "6c", 0, 0, 0.3799], ["Mg", "3a", 0, 0, 0], ["Ir", "3b", 0, 0, 0.5], ["Ir", "6c", 0, 0, 0.2523]], "relaxed_in": "r²SCAN", "starting_structure": "a guess, made by putting other elements into another crystal's structure, and relaxing or resizing it with learned potentials"}, "ground_state": {"method": "r²SCAN", "program": "dft", "energy_above_hull_meV_per_atom": 0, "magnetic_order": "none"}, "notes_on_the_results": {"notes": ["The parameters are for atoms at rest. Velocities are for the γ ray of 73 keV. The splitting has the sign of eQVzz, for the ground level's tabulated quadrupole moment Q of +751 mb (Stone, IAEA, INDC(NDS)-0833, 2021). A site's number counts its element's sites in the structure's order.", "At Ir1, a coarser mesh of k-points changes the quadrupole splitting by 0.06 mm/s.", "At Ir2, a coarser mesh of k-points changes the quadrupole splitting by 0.06 mm/s.", "By Löwdin's projections in the DFT code, Ir1's d orbitals hold 8.15 electrons, and dxy + dx²−y² − (dxz + dyz)/2 − dz² is +0.03, with z along the axis of Vzz; Ir2's d orbitals hold 8.16 electrons, and dxy + dx²−y² − (dxz + dyz)/2 − dz² is 0.00, with z along the axis of Vzz. These counts move charge from anions to cations, so they compare only between sites with like neighbours, and to about 0.03 electron. A positive imbalance makes Vzz more positive, but uneven p orbitals, which aren't counted, often outweigh it.", "The isomer shift is against Ir metal, from the density at the nucleus by a straight line that is fitted to the measured shifts of 7 sites. So few sites make the known error itself unsure, and five of them are complex ions, which we calculated in salts of our own choice."]}, "run_times": {"this_property": ["r²SCAN single point with electric field gradients (8 atoms, 2,916 k-points): 44 s on 4 vCPUs (Intel Xeon).", "r²SCAN single point with electric field gradients on a coarser k-mesh as a check (8 atoms, 1,372 k-points): 48 s on 4 vCPUs (Intel Xeon).", "r²SCAN single point (8 atoms, 784 k-points): 23 s on 4 vCPUs (AMD EPYC).", "Together these used 7.7 vCPU-minutes."]}}